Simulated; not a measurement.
{"series": "The Mg–Tl system: Hall coefficients", "what_changes": "the structure, and the share of Tl where the formulas differ", "about": "These values are gathered from the members' own records, and the series may have further members that aren't given here. A pair of members is compared in the methods that have both. The methods disagree on it if two put it in opposite orders, each by more than any stated margin, and it's otherwise too close to tell if one is within that margin. Signs are counted likewise. A percentage is null where the mean size is within the margin. Agreement between methods doesn't show that they're right.", "quantities": [{"quantity": "the mean weak-field Hall coefficient at 295 K, for equal mean free paths, in 1e-10 m³/C", "methods_and_checks": ["Plane-wave PAW DFT, on perfect crystals at zero pressure, some of which may really be disordered, or stable only at another pressure or temperature. The main method is r²SCAN. Every method takes the main one's 0 K lattice. The transport is semiclassical, and the scattering isn't calculated: all states are assumed to have equal paths. The mean is a third of the Hall tensor's trace, and is negative for electrons. Our Hall coefficients missed their lab check, which was fixed beforehand for equal paths. In 15 nonmagnetic compounds at room temperature, two of them silicides and none an aluminide, the main method's differed from the measured ones by a median 59%, with one sign wrong, and 5 of 14 elements' signs were wrong too. For equal times the compounds' differed by 57%, with no sign wrong. With the phonons' own scattering they differed by 39%, with no sign wrong, in the 14 that gave a value. Most of the measurements are of films or were read off figures, and three doubtful ones were left out. Other studies of three of our worst misses, which we looked for only afterwards, differ from those used by up to tenfold and lie nearer to ours, so these figures may overstate our errors up to twofold."], "members": [{"member": "Mg5Tl2 (Ibam)", "note": "In r²SCAN its bands' parts of the mean Hall coefficient for equal paths nearly cancel, so unequal scattering could change even its sign.", "r²SCAN": -0.377, "PBEsol": -0.749, "LAK": -0.171, "HSE06": -0.914, "r²SCAN with spin–orbit coupling": -2.18}, {"member": "Mg2Tl (P-62m)", "note": "In HSE06 the program warned of a possible lower state, with a gap or unpaired spins, though true metals can get that warning too. None was searched for. For a field along at least one axis, the Hall coefficient's sign depends on the scattering.", "r²SCAN": 1.22, "PBEsol": 0.798, "LAK": 1.14, "HSE06": 1.0, "r²SCAN with spin–orbit coupling": -0.025}, {"member": "MgTl (Pm-3m)", "note": "In r²SCAN its bands' parts of the mean Hall coefficient for equal paths nearly cancel, so unequal scattering could change even its sign.", "r²SCAN": -0.505, "PBEsol": -0.724, "LAK": -0.762, "HSE06": -0.638, "r²SCAN with spin–orbit coupling": -0.622}], "agreement": {"margin": 0.05, "all methods": {"on_each_member's_sign": {"agree": 2, "disagree": 0, "too_close_to_tell": 1}, "on_each_pair's_order": {"agree": 2, "disagree": 1}}, "PBEsol against r²SCAN": {"on_each_member's_sign": {"agree": 3, "disagree": 0}, "on_each_pair's_order": {"agree": 2, "disagree": 0, "too_close_to_tell": 1}, "mean_difference": -0.338, "mean_absolute_difference_as_percent_of_the_mean_size": 48.2, "mean_absolute_difference_in_changes_between_members_as_percent_of_their_mean_size": 11.8}, "LAK against r²SCAN": {"on_each_member's_sign": {"agree": 3, "disagree": 0}, "on_each_pair's_order": {"agree": 3, "disagree": 0}, "mean_difference": -0.0437, "mean_absolute_difference_as_percent_of_the_mean_size": 25.8, "mean_absolute_difference_in_changes_between_members_as_percent_of_their_mean_size": 26.8}, "HSE06 against r²SCAN": {"on_each_member's_sign": {"agree": 3, "disagree": 0}, "on_each_pair's_order": {"agree": 2, "disagree": 1}, "mean_difference": -0.297, "mean_absolute_difference_as_percent_of_the_mean_size": 42.3, "mean_absolute_difference_in_changes_between_members_as_percent_of_their_mean_size": 23.4}, "r²SCAN with spin–orbit coupling against r²SCAN": {"on_each_member's_sign": {"agree": 2, "disagree": 0, "too_close_to_tell": 1}, "on_each_pair's_order": {"agree": 2, "disagree": 1}, "mean_difference": -1.05, "mean_absolute_difference_as_percent_of_the_mean_size": 150.6, "mean_absolute_difference_in_changes_between_members_as_percent_of_their_mean_size": 97.7}}}, {"quantity": "the mean weak-field Hall coefficient at 295 K, for equal relaxation times, in 1e-10 m³/C", "methods_and_checks": ["Plane-wave PAW DFT, on perfect crystals at zero pressure, some of which may really be disordered, or stable only at another pressure or temperature. The main method is r²SCAN. Every method takes the main one's 0 K lattice. The transport is semiclassical, and the scattering isn't calculated: all states are assumed to have equal times. The mean is a third of the Hall tensor's trace, and is negative for electrons. Our Hall coefficients missed their lab check, which was fixed beforehand for equal paths. In 15 nonmagnetic compounds at room temperature, two of them silicides and none an aluminide, the main method's differed from the measured ones by a median 59%, with one sign wrong, and 5 of 14 elements' signs were wrong too. For equal times the compounds' differed by 57%, with no sign wrong. With the phonons' own scattering they differed by 39%, with no sign wrong, in the 14 that gave a value. Most of the measurements are of films or were read off figures, and three doubtful ones were left out. Other studies of three of our worst misses, which we looked for only afterwards, differ from those used by up to tenfold and lie nearer to ours, so these figures may overstate our errors up to twofold."], "members": [{"member": "Mg5Tl2 (Ibam)", "note": "In r²SCAN its bands' parts of the mean Hall coefficient for equal paths nearly cancel, so unequal scattering could change even its sign.", "r²SCAN": -0.665, "PBEsol": -1.11, "LAK": -0.467, "HSE06": -1.04, "r²SCAN with spin–orbit coupling": -1.93}, {"member": "Mg2Tl (P-62m)", "note": "In HSE06 the program warned of a possible lower state, with a gap or unpaired spins, though true metals can get that warning too. None was searched for. For a field along at least one axis, the Hall coefficient's sign depends on the scattering.", "r²SCAN": 1.33, "PBEsol": 0.588, "LAK": 1.09, "HSE06": 1.11, "r²SCAN with spin–orbit coupling": -0.206}, {"member": "MgTl (Pm-3m)", "note": "In r²SCAN its bands' parts of the mean Hall coefficient for equal paths nearly cancel, so unequal scattering could change even its sign.", "r²SCAN": -0.428, "PBEsol": -0.477, "LAK": -0.569, "HSE06": -0.425, "r²SCAN with spin–orbit coupling": -0.231}], "agreement": {"margin": 0.05, "all methods": {"on_each_member's_sign": {"agree": 2, "disagree": 1}, "on_each_pair's_order": {"agree": 1, "disagree": 1, "too_close_to_tell": 1}}, "PBEsol against r²SCAN": {"on_each_member's_sign": {"agree": 3, "disagree": 0}, "on_each_pair's_order": {"agree": 3, "disagree": 0}, "mean_difference": -0.412, "mean_absolute_difference_as_percent_of_the_mean_size": 51.0, "mean_absolute_difference_in_changes_between_members_as_percent_of_their_mean_size": 34.7}, "LAK against r²SCAN": {"on_each_member's_sign": {"agree": 3, "disagree": 0}, "on_each_pair's_order": {"agree": 2, "disagree": 1}, "mean_difference": -0.061, "mean_absolute_difference_as_percent_of_the_mean_size": 23.9, "mean_absolute_difference_in_changes_between_members_as_percent_of_their_mean_size": 22.0}, "HSE06 against r²SCAN": {"on_each_member's_sign": {"agree": 3, "disagree": 0}, "on_each_pair's_order": {"agree": 3, "disagree": 0}, "mean_difference": -0.197, "mean_absolute_difference_as_percent_of_the_mean_size": 24.7, "mean_absolute_difference_in_changes_between_members_as_percent_of_their_mean_size": 18.9}, "r²SCAN with spin–orbit coupling against r²SCAN": {"on_each_member's_sign": {"agree": 2, "disagree": 1}, "on_each_pair's_order": {"agree": 2, "disagree": 0, "too_close_to_tell": 1}, "mean_difference": -0.868, "mean_absolute_difference_as_percent_of_the_mean_size": 123.7, "mean_absolute_difference_in_changes_between_members_as_percent_of_their_mean_size": 86.9}}}, {"quantity": "the transverse magnetoresistance at 295 K, in 10 T and for a path of 10 nm, in %", "methods_and_checks": ["Plane-wave PAW DFT, on perfect crystals at zero pressure, some of which may really be disordered, or stable only at another pressure or temperature. The main method is r²SCAN. Every method takes the main one's 0 K lattice. The transport is semiclassical, and the scattering isn't calculated: all states are assumed to have equal paths. It's a mean over three axes at right angles, and has no lab check."], "members": [{"member": "Mg5Tl2 (Ibam)", "r²SCAN": 4.8, "PBEsol": 5.6, "LAK": 5.0, "HSE06": 4.8, "r²SCAN with spin–orbit coupling": 3.5}, {"member": "Mg2Tl (P-62m)", "note": "In HSE06 the program warned of a possible lower state, with a gap or unpaired spins, though true metals can get that warning too. None was searched for.", "r²SCAN": 2.7, "PBEsol": 3.0, "LAK": 2.8, "HSE06": 2.7, "r²SCAN with spin–orbit coupling": 2.1}, {"member": "MgTl (Pm-3m)", "r²SCAN": 1.7, "PBEsol": 1.6, "LAK": 1.7, "HSE06": 1.7, "r²SCAN with spin–orbit coupling": 1.5}], "agreement": {"margin": 0.01, "all methods": {"on_each_member's_sign": {"agree": 3, "disagree": 0}, "on_each_pair's_order": {"agree": 3, "disagree": 0}}, "PBEsol against r²SCAN": {"on_each_member's_sign": {"agree": 3, "disagree": 0}, "on_each_pair's_order": {"agree": 3, "disagree": 0}, "mean_difference": 0.333, "mean_absolute_difference_as_percent_of_the_mean_size": 13.0, "mean_absolute_difference_in_changes_between_members_as_percent_of_their_mean_size": 29.0}, "LAK against r²SCAN": {"on_each_member's_sign": {"agree": 3, "disagree": 0}, "on_each_pair's_order": {"agree": 3, "disagree": 0}, "mean_difference": 0.1, "mean_absolute_difference_as_percent_of_the_mean_size": 3.3, "mean_absolute_difference_in_changes_between_members_as_percent_of_their_mean_size": 6.5}, "HSE06 against r²SCAN": {"on_each_member's_sign": {"agree": 3, "disagree": 0}, "on_each_pair's_order": {"agree": 3, "disagree": 0}, "mean_difference": 0.0, "mean_absolute_difference_as_percent_of_the_mean_size": 0.0, "mean_absolute_difference_in_changes_between_members_as_percent_of_their_mean_size": 0.0}, "r²SCAN with spin–orbit coupling against r²SCAN": {"on_each_member's_sign": {"agree": 3, "disagree": 0}, "on_each_pair's_order": {"agree": 3, "disagree": 0}, "mean_difference": -0.7, "mean_absolute_difference_as_percent_of_the_mean_size": 22.8, "mean_absolute_difference_in_changes_between_members_as_percent_of_their_mean_size": 35.5}}}]}